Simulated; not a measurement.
{"formula": "AgCrO2F2", "space_group": "P2_1/m", "property": "Bader charges", "method": {"name": "r²SCAN+U (U = 1 eV on Cr), with Bader's analysis of the density", "program": "our DFT code", "known_error": "In our tests on over 100 crystals, our DFT code's and VASP's mean charges of an element differed by 0.01 e in the median, and by about 0.3 e at most, in perchlorates, where our DFT code's match a calculation with all the electrons."}, "notes": ["Sites are numbered by element in the order of the structure's list, and are given only where an element's atoms differ by 0.05 e or more.", "A Bader charge is not an oxidation state: in a salt it's usually smaller, and in an alloy it also counts how the atoms share the space.", "Our own script averages the atoms' charges, and gives any maximum of the density on a bond between two like atoms of a non-metal or metalloid to those atoms.", "The remaining notes are on the crystal's structure and ground state.", "r²SCAN+U can choose the wrong magnetic order, or give one to a crystal that really has none."], "caution": "The crystal's structure or ground state is in some doubt; see the notes after the results.", "structure": {"cell": {"a": 6.669, "b": 3.581, "c": 6.906, "beta": 115.11}, "sites": [["Ag", "2e", 0.1673, 0.25, 0.2524], ["Cr", "2e", 0.3581, 0.25, 0.8021], ["O", "2e", 0.1726, 0.25, 0.5607], ["O", "2e", 0.5861, 0.25, 0.1242], ["F", "2e", 0.1251, 0.25, 0.9021], ["F", "2e", 0.5939, 0.25, 0.7197]], "relaxed_in": "r²SCAN+U (U = 1 eV on Cr)", "starting_structure": "a calculated one from the Open Quantum Materials Database"}, "values": {"mean_charges_e": {"Ag": 0.98, "Cr": 2.21, "O": -0.88, "F": -0.71}, "charges_of_unlike_sites_e": {"O1": -0.69, "O2": -1.08}, "mean_basin_volumes_Å3": {"Ag": 17.3, "Cr": 6.6, "O": 12.9, "F": 12.5}}, "ground_state": {"method": "r²SCAN+U", "program": "our DFT code", "energy_above_hull_meV_per_atom": 95, "magnetic_order": "antiferromagnetic"}, "notes_on_the_results": {"notes": ["The remaining notes are on the crystal's structure and ground state.", "In its magnetic order, a distortion shifts atoms by up to 0.01 Å, which is averaged out in the structure that is given.", "In our tests on oxides of tetravalent or pentavalent Cr, so narrow a gap in r²SCAN with a U was typically a quarter of HSE06's. So it may be several times too narrow, though the only one that we could set against measurement was too wide."]}, "run_times": {"this_property": ["Our DFT code, r²SCAN+U single point with Bader charges (24 atoms, 128 k-points, spin-polarised): 49 s on 16 vCPUs (AMD EPYC)."]}}